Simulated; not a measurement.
{"series": "Ions by the loss of SMe from M(SMe)3, in the gas", "what_changes": "the central atom, M", "about": "These values are gathered from the members' own records, and the series may have further members that aren't given here. A pair of members is compared in the methods that have both. The methods disagree on it if two put it in opposite orders, each by more than any stated margin, and it's otherwise too close to tell if one is within that margin. Signs are counted likewise. A percentage is null where the mean size is within the margin. Agreement between methods doesn't show that they're right.", "quantities": [{"quantity": "the threshold at 0 K of dissociative attachment, with the electron on what is lost, in eV", "methods_and_checks": ["A threshold is the least energy that an electron has to bring for the parts at rest, with no barrier or resonance calculated, and a negative one means that the step gives out energy. Single points in PySCF, in a triple-zeta basis with diffuse functions (quadruple zeta for CCSD(T)), on ωB97X-D3(BJ) structures, with a shared spin–orbit shift and, unless the value is vertical, zero-point energy. A member may never have been made. Each ion has the lowest form that any start reached. Other isomers weren't searched for, and may lie lower. Thresholds of attachment aren't checked against measurements."], "members": [{"member": "e⁻ + Sc(SMe)3 → Sc(SMe)2 + SMe⁻", "note": "Sc(SMe)3 has 1 further Sc–H contact at a bonding distance (2.21 Å). Sc(SMe)2 has 2 further Sc–H contacts at a bonding distance (2.22, 2.25 Å).", "ωB97M-V": 1.92, "PBE0-D3(BJ)": 2.06, "r²SCAN-D4": 2.07, "B2GP-PLYP-D3(BJ)": 2.2, "CCSD(T)": 2.15}, {"member": "e⁻ + Y(SMe)3 → Y(SMe)2 + SMe⁻", "note": "Y(SMe)2 has 1 further Y–H contact at a bonding distance (2.52 Å).", "ωB97M-V": 2.07, "PBE0-D3(BJ)": 2.11, "r²SCAN-D4": 2.09, "B2GP-PLYP-D3(BJ)": 2.17, "CCSD(T)": 2.07}, {"member": "e⁻ + La(SMe)3 → La(SMe)2 + SMe⁻", "note": "La(SMe)3 has 3 further La–H contacts at a bonding distance (2.71 Å). La(SMe)2 has 2 further La–H contacts at a bonding distance (2.55, 2.65 Å).", "ωB97M-V": 2.11, "PBE0-D3(BJ)": 2.1, "r²SCAN-D4": 2.03, "B2GP-PLYP-D3(BJ)": 2.17, "CCSD(T)": 2.03}, {"member": "e⁻ + B(SMe)3 → B(SMe)2 + SMe⁻", "ωB97M-V": 2.47, "PBE0-D3(BJ)": 2.43, "r²SCAN-D4": 2.27, "B2GP-PLYP-D3(BJ)": 2.46, "CCSD(T)": 2.43}, {"member": "e⁻ + Ga(SMe)3 → Ga(SMe)2 + SMe⁻", "ωB97M-V": 1.54, "PBE0-D3(BJ)": 1.58, "r²SCAN-D4": 1.53, "B2GP-PLYP-D3(BJ)": 1.63, "CCSD(T)": 1.61}, {"member": "e⁻ + P(SMe)3 → P(SMe)2 + SMe⁻", "ωB97M-V": 0.83, "PBE0-D3(BJ)": 0.89, "r²SCAN-D4": 0.76, "B2GP-PLYP-D3(BJ)": 0.85, "CCSD(T)": 0.81}, {"member": "e⁻ + As(SMe)3 → As(SMe)2 + SMe⁻", "ωB97M-V": 0.63, "PBE0-D3(BJ)": 0.75, "r²SCAN-D4": 0.64, "B2GP-PLYP-D3(BJ)": 0.73, "CCSD(T)": 0.66}, {"member": "e⁻ + Sb(SMe)3 → Sb(SMe)2 + SMe⁻", "ωB97M-V": 0.62, "PBE0-D3(BJ)": 0.74, "r²SCAN-D4": 0.65, "B2GP-PLYP-D3(BJ)": 0.73, "CCSD(T)": 0.64}], "agreement": {"margin": 0.05, "all methods": {"on_each_member's_sign": {"agree": 8, "disagree": 0}, "on_each_pair's_order": {"agree": 24, "disagree": 2, "too_close_to_tell": 2}}, "PBE0-D3(BJ) against ωB97M-V": {"on_each_member's_sign": {"agree": 8, "disagree": 0}, "on_each_pair's_order": {"agree": 24, "disagree": 0, "too_close_to_tell": 4}, "mean_difference": 0.0588, "mean_absolute_difference_as_percent_of_the_mean_size": 4.7, "mean_absolute_difference_in_changes_between_members_as_percent_of_their_mean_size": 8.9}, "r²SCAN-D4 against ωB97M-V": {"on_each_member's_sign": {"agree": 8, "disagree": 0}, "on_each_pair's_order": {"agree": 24, "disagree": 0, "too_close_to_tell": 4}, "mean_difference": -0.0188, "mean_absolute_difference_as_percent_of_the_mean_size": 4.7, "mean_absolute_difference_in_changes_between_members_as_percent_of_their_mean_size": 13.5}, "B2GP-PLYP-D3(BJ) against ωB97M-V": {"on_each_member's_sign": {"agree": 8, "disagree": 0}, "on_each_pair's_order": {"agree": 24, "disagree": 0, "too_close_to_tell": 4}, "mean_difference": 0.0938, "mean_absolute_difference_as_percent_of_the_mean_size": 6.3, "mean_absolute_difference_in_changes_between_members_as_percent_of_their_mean_size": 10.7}, "CCSD(T) against ωB97M-V": {"on_each_member's_sign": {"agree": 8, "disagree": 0}, "on_each_pair's_order": {"agree": 24, "disagree": 2, "too_close_to_tell": 2}, "mean_difference": 0.0263, "mean_absolute_difference_as_percent_of_the_mean_size": 4.0, "mean_absolute_difference_in_changes_between_members_as_percent_of_their_mean_size": 11.8}}}, {"quantity": "the threshold at 0 K of dissociative ionisation, in eV", "methods_and_checks": ["A threshold is the least energy that an electron has to bring for the parts at rest, with no barrier or resonance calculated, and a negative one means that the step gives out energy. Single points in PySCF, in a triple-zeta basis with diffuse functions (quadruple zeta for CCSD(T)), on ωB97X-D3(BJ) structures, with a shared spin–orbit shift and, unless the value is vertical, zero-point energy. A member may never have been made. Each ion has the lowest form that any start reached. Other isomers weren't searched for, and may lie lower. The check that follows covers only the members that are marked as within it. On 16 measured thresholds of dissociative ionisation (of halomethanes, three hydrides and three carbonyls), ωB97M-V is off by a mean of 0.25 eV (2.1%), which passes the limit of 3% that was set beforehand, as do its trends."], "members": [{"member": "e⁻ + Sc(SMe)3 → Sc(SMe)2⁺ + SMe + 2 e⁻", "note": "Sc(SMe)3 has 1 further Sc–H contact at a bonding distance (2.21 Å).", "ωB97M-V": 9.77, "PBE0-D3(BJ)": 9.73, "r²SCAN-D4": 9.67, "B2GP-PLYP-D3(BJ)": 9.86, "CCSD(T)": 9.95}, {"member": "e⁻ + Y(SMe)3 → Y(SMe)2⁺ + SMe + 2 e⁻", "ωB97M-V": 9.59, "PBE0-D3(BJ)": 9.53, "r²SCAN-D4": 9.47, "B2GP-PLYP-D3(BJ)": 9.66, "CCSD(T)": 9.7}, {"member": "e⁻ + La(SMe)3 → La(SMe)2⁺ + SMe + 2 e⁻", "note": "La(SMe)3 has 3 further La–H contacts at a bonding distance (2.71 Å).", "ωB97M-V": 9.07, "PBE0-D3(BJ)": 9.02, "r²SCAN-D4": 8.96, "B2GP-PLYP-D3(BJ)": 9.13, "CCSD(T)": 9.11}, {"member": "e⁻ + B(SMe)3 → B(SMe)2⁺ + SMe + 2 e⁻", "ωB97M-V": 10.53, "PBE0-D3(BJ)": 10.58, "r²SCAN-D4": 10.48, "B2GP-PLYP-D3(BJ)": 10.5, "CCSD(T)": 10.63}, {"member": "e⁻ + Ga(SMe)3 → Ga(SMe)2⁺ + SMe + 2 e⁻", "ωB97M-V": 10.04, "PBE0-D3(BJ)": 9.99, "r²SCAN-D4": 10.01, "B2GP-PLYP-D3(BJ)": 10.02, "CCSD(T)": 10.16}, {"member": "e⁻ + P(SMe)3 → P(SMe)2⁺ + SMe + 2 e⁻", "ωB97M-V": 9.31, "PBE0-D3(BJ)": 9.35, "r²SCAN-D4": 9.19, "B2GP-PLYP-D3(BJ)": 9.27, "CCSD(T)": 9.36}, {"member": "e⁻ + As(SMe)3 → As(SMe)2⁺ + SMe + 2 e⁻", "ωB97M-V": 9.24, "PBE0-D3(BJ)": 9.23, "r²SCAN-D4": 9.09, "B2GP-PLYP-D3(BJ)": 9.19, "CCSD(T)": 9.26}, {"member": "e⁻ + Sb(SMe)3 → Sb(SMe)2⁺ + SMe + 2 e⁻", "ωB97M-V": 9.26, "PBE0-D3(BJ)": 9.22, "r²SCAN-D4": 9.09, "B2GP-PLYP-D3(BJ)": 9.18, "CCSD(T)": 9.25}], "agreement": {"margin": 0.05, "all methods": {"on_each_member's_sign": {"agree": 8, "disagree": 0}, "on_each_pair's_order": {"agree": 25, "disagree": 0, "too_close_to_tell": 3}}, "PBE0-D3(BJ) against ωB97M-V": {"on_each_member's_sign": {"agree": 8, "disagree": 0}, "on_each_pair's_order": {"agree": 26, "disagree": 0, "too_close_to_tell": 2}, "mean_difference": -0.02, "mean_absolute_difference_as_percent_of_the_mean_size": 0.4, "mean_absolute_difference_in_changes_between_members_as_percent_of_their_mean_size": 8.4}, "r²SCAN-D4 against ωB97M-V": {"on_each_member's_sign": {"agree": 8, "disagree": 0}, "on_each_pair's_order": {"agree": 26, "disagree": 0, "too_close_to_tell": 2}, "mean_difference": -0.106, "mean_absolute_difference_as_percent_of_the_mean_size": 1.1, "mean_absolute_difference_in_changes_between_members_as_percent_of_their_mean_size": 9.7}, "B2GP-PLYP-D3(BJ) against ωB97M-V": {"on_each_member's_sign": {"agree": 8, "disagree": 0}, "on_each_pair's_order": {"agree": 25, "disagree": 0, "too_close_to_tell": 3}, "mean_difference": 0.0, "mean_absolute_difference_as_percent_of_the_mean_size": 0.6, "mean_absolute_difference_in_changes_between_members_as_percent_of_their_mean_size": 13.1}, "CCSD(T) against ωB97M-V": {"on_each_member's_sign": {"agree": 8, "disagree": 0}, "on_each_pair's_order": {"agree": 26, "disagree": 0, "too_close_to_tell": 2}, "mean_difference": 0.0762, "mean_absolute_difference_as_percent_of_the_mean_size": 0.8, "mean_absolute_difference_in_changes_between_members_as_percent_of_their_mean_size": 13.0}}}, {"quantity": "the threshold at 0 K of dissociative attachment, with the electron on what remains, in eV", "methods_and_checks": ["A threshold is the least energy that an electron has to bring for the parts at rest, with no barrier or resonance calculated, and a negative one means that the step gives out energy. Single points in PySCF, in a triple-zeta basis with diffuse functions (quadruple zeta for CCSD(T)), on ωB97X-D3(BJ) structures, with a shared spin–orbit shift and, unless the value is vertical, zero-point energy. A member may never have been made. Each ion has the lowest form that any start reached. Other isomers weren't searched for, and may lie lower. Thresholds of attachment aren't checked against measurements."], "members": [{"member": "e⁻ + Sc(SMe)3 → Sc(SMe)2⁻ (rearranged) + SMe", "note": "Sc(SMe)3 has 1 further Sc–H contact at a bonding distance (2.21 Å). Sc(SMe)2⁻ has 2 stretched or broken Sc–H bonds (2.83, 2.84 Å). So this value isn't comparable with an intact ion's. In ωB97M-V, Sc(SMe)2⁻ is a mixture of spins (⟨S²⟩ is 0.31, against 0.00 for a pure singlet), and no energy is corrected for that.", "ωB97M-V": 2.74, "PBE0-D3(BJ)": 2.8, "r²SCAN-D4": 2.83, "B2GP-PLYP-D3(BJ)": 3.05, "CCSD(T)": 2.88}, {"member": "e⁻ + Y(SMe)3 → Y(SMe)2⁻ (rearranged) + SMe", "note": "Y(SMe)2⁻ has 1 stretched or broken Y–H bond (3.16 Å). So this value isn't comparable with an intact ion's.", "ωB97M-V": 2.78, "PBE0-D3(BJ)": 2.84, "r²SCAN-D4": 2.96, "B2GP-PLYP-D3(BJ)": 2.76, "CCSD(T)": 2.6}, {"member": "e⁻ + La(SMe)3 → La(SMe)2⁻ + SMe", "note": "La(SMe)3 has 3 further La–H contacts at a bonding distance (2.71 Å).", "ωB97M-V": 2.88, "PBE0-D3(BJ)": 2.83, "r²SCAN-D4": 2.76, "B2GP-PLYP-D3(BJ)": 2.9, "CCSD(T)": 2.64}, {"member": "e⁻ + B(SMe)3 → B(SMe)2⁻ + SMe", "ωB97M-V": 3.24, "PBE0-D3(BJ)": 3.29, "r²SCAN-D4": 3.21, "B2GP-PLYP-D3(BJ)": 3.3, "CCSD(T)": 3.2}, {"member": "e⁻ + Ga(SMe)3 → Ga(SMe)2⁻ + SMe", "ωB97M-V": 1.06, "PBE0-D3(BJ)": 1.13, "r²SCAN-D4": 1.12, "B2GP-PLYP-D3(BJ)": 1.16, "CCSD(T)": 1.13}, {"member": "e⁻ + P(SMe)3 → P(SMe)2⁻ + SMe", "ωB97M-V": 0.92, "PBE0-D3(BJ)": 0.97, "r²SCAN-D4": 0.88, "B2GP-PLYP-D3(BJ)": 0.94, "CCSD(T)": 0.88}, {"member": "e⁻ + As(SMe)3 → As(SMe)2⁻ + SMe", "ωB97M-V": 0.67, "PBE0-D3(BJ)": 0.77, "r²SCAN-D4": 0.68, "B2GP-PLYP-D3(BJ)": 0.74, "CCSD(T)": 0.65}, {"member": "e⁻ + Sb(SMe)3 → Sb(SMe)2⁻ + SMe", "ωB97M-V": 0.61, "PBE0-D3(BJ)": 0.71, "r²SCAN-D4": 0.64, "B2GP-PLYP-D3(BJ)": 0.69, "CCSD(T)": 0.61}], "agreement": {"margin": 0.05, "all methods": {"on_each_member's_sign": {"agree": 8, "disagree": 0}, "on_each_pair's_order": {"agree": 24, "disagree": 3, "too_close_to_tell": 1}}, "PBE0-D3(BJ) against ωB97M-V": {"on_each_member's_sign": {"agree": 8, "disagree": 0}, "on_each_pair's_order": {"agree": 25, "disagree": 0, "too_close_to_tell": 3}, "mean_difference": 0.055, "mean_absolute_difference_as_percent_of_the_mean_size": 3.6, "mean_absolute_difference_in_changes_between_members_as_percent_of_their_mean_size": 3.7}, "r²SCAN-D4 against ωB97M-V": {"on_each_member's_sign": {"agree": 8, "disagree": 0}, "on_each_pair's_order": {"agree": 24, "disagree": 2, "too_close_to_tell": 2}, "mean_difference": 0.0225, "mean_absolute_difference_as_percent_of_the_mean_size": 3.8, "mean_absolute_difference_in_changes_between_members_as_percent_of_their_mean_size": 8.3}, "B2GP-PLYP-D3(BJ) against ωB97M-V": {"on_each_member's_sign": {"agree": 8, "disagree": 0}, "on_each_pair's_order": {"agree": 25, "disagree": 1, "too_close_to_tell": 2}, "mean_difference": 0.08, "mean_absolute_difference_as_percent_of_the_mean_size": 4.6, "mean_absolute_difference_in_changes_between_members_as_percent_of_their_mean_size": 7.9}, "CCSD(T) against ωB97M-V": {"on_each_member's_sign": {"agree": 8, "disagree": 0}, "on_each_pair's_order": {"agree": 24, "disagree": 1, "too_close_to_tell": 3}, "mean_difference": -0.0388, "mean_absolute_difference_as_percent_of_the_mean_size": 4.9, "mean_absolute_difference_in_changes_between_members_as_percent_of_their_mean_size": 11.0}}}]}